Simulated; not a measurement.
{"material": "amorphous SiO₂/largely crystalline HfO₂ with an oxide layer of 50% Ag and 50% Y, at 10.9×10¹⁴ cations/cm²", "family": "thinner and thicker dipole layers between amorphous silica and largely crystalline hafnia", "design": {"dopant": "Ag", "codopant": "Y", "share": 50, "cations": 12}, "added_cations_1e14_per_cm2": {"Ag": 5.44, "Y": 5.44}, "method": "Learned potentials made this structure. NEP89 quenched the two films, and PET-MAD relaxed them, and then, with every mass set to 25 u, melted the middle of the stack at 5000 K, held it at 3200 K for 4.5 ps, cooled it to 1400 K in 9 ps and then to 100 K, and relaxed it. r²SCAN at 500 eV (PAW, Γ point, dipole correction) then relaxed it for up to 12 steps, towards 0.12 eV/Å. Atoms tagged 0 stayed where the potentials put them, and those tagged 2 moved as one body. The undoped stacks' and crystalline oxides' values were calculated beforehand in the DFT code, with the same PAW files. A threshold shift is the vacuum step of a blank, which is the same stack with a layer of HfO₂, less this stack's. The blank's layer has as many cations as this one. What HSE06 adds to the blank is taken from a blank with eight. No cell was tested for whether bonds still join the silica to the hafnia.", "check_against_measurements": "At this dose the method failed its check. With La, Al and Y, mean shifts from the blank were 0.37 V off, where predicting no shift gives 0.29, though the three came out in the measured order. From the stack with no layer, which wasn't the check's zero, they were 0.20 V off. The measured values were interpolated or scaled from other doses, and the other elements and quantities are unchecked at this one. No measured shift was compared for Ag. Measured with Y alone, in other stacks: −0.14 V for 0.1 nm of its oxide, and −0.22 V for 0.7 nm (Zheng et al., IEEE Transactions on Electron Devices, 2022).", "limits": "There is no silicon channel, gate metal or fixed charge, and the layer was put at the interface by hand. The potentials have no explicit long-range electrostatics. PET-MAD's energies favour large dipoles more than r²SCAN's do, so it probably exaggerates differences between layers. The slab's free faces can set its gap. The melt's height is fixed by an assumed volume for each oxide, which the added thickness mostly repeats.", "note": "This is one small glass. Its step scatters from glass to glass by 0.6 to 1.2 V, depending on the layer, so only the mean of many is a prediction. A state's shares are as the DFT code divides it among the atoms, and another division would give other shares.", "zero_of_the_shifts": "The blank only adds HfO₂ to HfO₂, which should shift nothing, yet its vacuum step lies 0.41 ± 0.05 V from that of the stack with no layer, for an unknown cause. So the zero of these shifts is unsure by about that much, and those from the blank were mostly more negative than the measured ones.", "threshold_shift_of_all_cells_V": {"mean": -1.019, "standard_error": 0.088, "cells": 117, "mean_from_the_stack_with_no_layer": -0.579}, "r2SCAN": {"vacuum_step_hafnia_less_silica_eV": -0.819, "slab_gap_eV": 2.803, "highest_filled_state_shares": {"O": 0.52, "Si": 0.04, "Hf": 0.0, "Ag": 0.44, "Y": 0.0}, "lowest_empty_state_shares": {"O": 0.48, "Si": 0.02, "Hf": 0.09, "Ag": 0.35, "Y": 0.05}, "threshold_shift_V": -0.293, "largest_force_left_eV_per_angstrom": 0.102, "dopants": {"Ag": {"effective_coordination_number": 2.55, "oxygen_bond_angstrom": 2.198, "share_of_its_oxygens_on_Si": 0.4, "share_of_its_oxygens_on_Hf": 0.67}, "Y": {"effective_coordination_number": 4.5, "oxygen_bond_angstrom": 2.21, "share_of_its_oxygens_on_Si": 0.39, "share_of_its_oxygens_on_Hf": 0.74}}, "Si_O_Si_bridges": 41, "oxygens_on_one_Si": 15, "O_O_bonds": 0}, "structure_from_the_learned_potentials": {"cell_angstrom": [10.5, 10.5, 30.0], "elements": "O O O Si O Si Si Si O O O O O O Si O Si Si O O O O O O Si O Si O O Si Si Si O Si O O O Si Si O O O O O O O O Si O O O Si O Si O O O O O O Si O Si O Si O Si O Si O Si O O O O O O O Hf O O O O O O Hf Hf Hf O Hf O Hf O O Hf O O O O O O O O O O Hf O O Hf O O O O Hf O Hf Hf O O O O Hf O Hf O O Hf O O O Hf Hf O O Hf Hf Hf Hf O Hf Hf O O Hf Ag Y Y Y O O O Ag Y Ag O O O O O Y Ag O O O O Y Ag Ag", "tags": "101000111111111001111000110001010101111100111011101011100000001001110000112112112122122211111222121211211222112211112222212112211111212222212221111111111111111111111111", "positions_angstrom": [[4.592, 8.446, 11.164], [4.009, 0.845, 5.816], [7.69, 8.38, 16.277], [4.506, 9.771, 5.93], [3.148, 3.468, 6.283], [2.521, 4.906, 6.879], [3.294, 4.821, 9.834], [8.849, 3.011, 9.332], [10.19, 6.962, 15.504], [9.294, 6.475, 11.73], [7.512, 5.416, 13.293], [8.428, 0.366, 12.168], [1.789, 4.581, 10.415], [7.616, 8.27, 12.503], [2.657, 9.156, 18.09], [4.399, 2.02, 8.176], [7.486, 9.611, 6.122], [3.679, 2.002, 9.654], [3.676, 10.182, 13.992], [5.726, 0.039, 12.321], [1.878, 9.539, 16.724], [7.993, 0.663, 5.98], [10.472, 0.589, 6.365], [8.596, 8.468, 5.708], [0.763, 6.18, 14.573], [6.537, 6.454, 11.122], [9.773, 7.464, 6.263], [3.448, 8.718, 5.219], [9.188, 4.302, 8.393], [5.034, 10.029, 10.989], [3.411, 1.947, 6.878], [7.729, 6.602, 12.202], [0.634, 7.739, 5.374], [1.167, 3.073, 10.764], [2.069, 1.305, 7.536], [1.431, 2.696, 12.328], [10.123, 8.902, 12.426], [8.697, 9.32, 11.762], [0.107, 7.447, 11.847], [7.504, 3.237, 10.088], [2.666, 6.396, 6.171], [0.243, 10.16, 8.761], [8.873, 9.009, 10.156], [2.073, 2.109, 9.818], [4.162, 3.466, 10.252], [9.349, 5.873, 6.191], [6.063, 9.94, 9.758], [8.226, 1.076, 13.635], [0.63, 7.781, 10.32], [8.902, 1.745, 8.259], [3.959, 0.661, 10.53], [9.834, 4.478, 6.904], [4.009, 6.053, 10.569], [6.955, 3.999, 13.903], [10.125, 2.888, 10.395], [1.863, 9.152, 7.059], [10.144, 7.732, 7.84], [6.03, 9.548, 5.349], [9.42, 3.087, 6.099], [0.948, 4.583, 7.053], [9.185, 1.55, 6.659], [3.348, 5.159, 8.236], [5.224, 7.086, 10.43], [7.209, 9.273, 7.685], [2.166, 7.961, 5.945], [8.007, 2.728, 13.503], [10.218, 8.662, 9.22], [5.404, 3.706, 13.531], [1.078, 0.036, 7.421], [4.611, 9.432, 7.528], [5.838, 8.989, 8.483], [5.655, 7.423, 8.871], [0.167, 4.242, 20.986], [1.583, 7.598, 18.404], [1.726, 4.316, 24.728], [4.727, 1.917, 16.192], [8.18, 3.579, 19.702], [4.165, 0.807, 24.778], [5.572, 0.773, 17.679], [0.024, 2.102, 18.635], [1.761, 2.569, 22.772], [3.692, 0.098, 18.172], [1.725, 0.816, 24.725], [6.978, 7.81, 24.729], [9.716, 9.096, 17.739], [5.602, 4.31, 23.255], [0.354, 4.312, 23.253], [8.271, 6.059, 24.353], [2.914, 5.593, 19.642], [6.642, 2.548, 20.606], [0.884, 5.108, 18.057], [0.863, 5.885, 20.013], [1.776, 2.384, 15.672], [4.168, 4.309, 24.779], [5.602, 0.808, 23.256], [9.415, 0.812, 24.781], [7.492, 1.524, 17.235], [1.763, 9.56, 22.771], [4.703, 5.869, 16.789], [9.418, 4.311, 24.778], [6.854, 4.096, 15.527], [0.653, 7.573, 21.098], [9.734, 2.563, 22.963], [6.536, 9.798, 18.688], [5.344, 9.767, 16.187], [8.269, 9.558, 24.354], [9.739, 9.564, 22.965], [4.486, 2.558, 22.965], [7.042, 9.763, 20.613], [3.134, 3.989, 17.537], [7.012, 6.061, 22.77], [9.737, 6.061, 22.96], [0.492, 0.84, 21.139], [1.027, 3.238, 17.383], [5.873, 8.078, 21.062], [5.746, 7.656, 16.621], [8.268, 2.56, 24.356], [4.487, 9.558, 22.963], [7.014, 9.555, 22.772], [6.977, 4.313, 24.726], [1.727, 7.809, 24.722], [5.541, 9.553, 14.156], [1.763, 6.057, 22.766], [2.731, 6.171, 17.431], [9.694, 6.78, 19.128], [4.488, 6.058, 22.963], [0.351, 0.814, 23.255], [5.544, 0.823, 21.097], [8.176, 1.158, 20.64], [5.387, 4.119, 21.016], [0.005, 8.764, 19.596], [9.856, 2.336, 20.446], [9.419, 7.809, 24.775], [8.788, 8.984, 20.465], [0.354, 7.81, 23.25], [5.606, 7.808, 23.256], [3.018, 6.058, 24.351], [3.017, 2.56, 24.354], [4.167, 7.808, 24.779], [3.953, 3.813, 19.469], [3.019, 9.557, 24.353], [7.011, 2.559, 22.773], [6.974, 0.809, 24.726], [9.122, 7.245, 17.149], [8.335, 5.539, 20.968], [7.977, 3.649, 17.382], [4.551, 3.961, 15.668], [2.7, 0.621, 20.882], [2.695, 2.532, 19.969], [9.557, 0.915, 14.552], [1.136, 6.976, 13.059], [4.037, 7.153, 20.556], [0.194, 2.83, 14.204], [6.64, 6.903, 19.411], [7.15, 0.285, 14.527], [2.136, 6.011, 15.469], [0.164, 4.859, 13.974], [5.47, 7.642, 14.684], [3.89, 8.008, 17.768], [8.579, 10.403, 16.397], [3.567, 2.917, 12.741], [1.916, 9.67, 19.53], [5.542, 2.592, 18.847], [9.857, 3.488, 16.339], [7.399, 6.141, 17.548], [3.022, 0.568, 15.836], [6.378, 2.061, 11.354], [2.496, 8.572, 13.484]]}, "structure_after_r2SCAN": {"cell_angstrom": [10.5, 10.5, 30.0], "elements": "O O O Si O Si Si Si O O O O O O Si O Si Si O O O O O O Si O Si O O Si Si Si O Si O O O Si Si O O O O O O O O Si O O O Si O Si O O O O O O Si O Si O Si O Si O Si O Si O O O O O O O Hf O O O O O O Hf Hf Hf O Hf O Hf O O Hf O O O O O O O O O O Hf O O Hf O O O O Hf O Hf Hf O O O O Hf O Hf O O Hf O O O Hf Hf O O Hf Hf Hf Hf O Hf Hf O O Hf Ag Y Y Y O O O Ag Y Ag O O O O O Y Ag O O O O Y Ag Ag", "tags": "101000111111111001111000110001010101111100111011101011100000001001110000112112112122122211111222121211211222112211112222212112211111212222212221111111111111111111111111", "positions_angstrom": [[4.623, 8.484, 11.164], [4.009, 0.845, 5.816], [7.887, 8.597, 16.156], [4.506, 9.771, 5.93], [3.148, 3.468, 6.283], [2.521, 4.906, 6.879], [3.333, 4.848, 9.832], [8.868, 3.016, 9.332], [10.425, 7.158, 15.417], [9.394, 6.634, 11.747], [7.624, 5.598, 13.282], [8.54, 0.519, 12.068], [1.822, 4.637, 10.4], [7.709, 8.433, 12.51], [2.875, 9.439, 17.996], [4.399, 2.02, 8.176], [7.486, 9.611, 6.122], [3.683, 2.018, 9.651], [3.833, 10.407, 13.926], [5.822, 0.114, 12.228], [2.114, 9.81, 16.617], [7.993, 0.663, 5.98], [10.472, 0.589, 6.365], [8.596, 8.468, 5.708], [0.992, 6.38, 14.481], [6.623, 6.593, 11.132], [9.773, 7.464, 6.263], [3.448, 8.718, 5.219], [9.188, 4.302, 8.393], [5.049, 10.066, 10.96], [3.411, 1.947, 6.878], [7.826, 6.774, 12.195], [0.634, 7.739, 5.374], [1.198, 3.132, 10.744], [2.069, 1.305, 7.536], [1.519, 2.774, 12.297], [10.223, 9.066, 12.357], [8.778, 9.454, 11.719], [0.21, 7.599, 11.818], [7.53, 3.27, 10.097], [2.666, 6.396, 6.171], [0.243, 10.16, 8.761], [8.891, 9.03, 10.135], [2.081, 2.157, 9.79], [4.182, 3.479, 10.241], [9.349, 5.873, 6.191], [6.062, 9.969, 9.725], [8.355, 1.275, 13.516], [0.705, 7.855, 10.276], [8.902, 1.745, 8.259], [3.94, 0.667, 10.519], [9.834, 4.478, 6.904], [4.082, 6.051, 10.585], [7.051, 4.168, 13.826], [10.154, 2.925, 10.385], [1.863, 9.152, 7.059], [10.144, 7.732, 7.84], [6.03, 9.548, 5.349], [9.42, 3.087, 6.099], [0.948, 4.583, 7.053], [9.185, 1.55, 6.659], [3.348, 5.159, 8.236], [5.267, 7.12, 10.444], [7.209, 9.273, 7.685], [2.166, 7.961, 5.945], [8.099, 2.918, 13.398], [10.228, 8.672, 9.202], [5.498, 3.916, 13.436], [1.078, 0.036, 7.421], [4.611, 9.432, 7.528], [5.838, 8.989, 8.483], [5.655, 7.423, 8.871], [0.406, 4.572, 20.858], [1.806, 7.903, 18.296], [1.986, 4.663, 24.584], [4.882, 2.209, 16.106], [8.431, 3.9, 19.572], [4.425, 1.154, 24.634], [5.773, 1.09, 17.573], [0.301, 2.394, 18.539], [2.021, 2.917, 22.628], [3.912, 0.374, 18.104], [1.985, 1.163, 24.581], [7.238, 8.158, 24.585], [9.922, 9.357, 17.592], [5.863, 4.657, 23.111], [0.614, 4.66, 23.109], [8.531, 6.406, 24.209], [3.128, 5.896, 19.528], [6.896, 2.891, 20.478], [1.083, 5.446, 17.943], [1.094, 6.217, 19.906], [1.933, 2.661, 15.588], [4.428, 4.656, 24.635], [5.862, 1.156, 23.112], [9.675, 1.159, 24.637], [7.682, 1.799, 17.082], [2.023, 9.908, 22.627], [4.928, 6.103, 16.806], [9.678, 4.658, 24.634], [6.952, 4.289, 15.441], [0.888, 7.914, 20.96], [9.994, 2.911, 22.819], [6.776, 10.096, 18.53], [5.543, 10.04, 16.104], [8.529, 9.906, 24.21], [9.999, 9.911, 22.821], [4.746, 2.906, 22.821], [7.264, 10.091, 20.466], [3.291, 4.275, 17.434], [7.273, 6.409, 22.625], [9.997, 6.409, 22.815], [0.75, 1.179, 21.003], [1.204, 3.572, 17.275], [6.095, 8.416, 20.919], [5.958, 7.906, 16.585], [8.528, 2.908, 24.212], [4.747, 9.905, 22.819], [7.274, 9.903, 22.628], [7.237, 4.66, 24.581], [1.987, 8.157, 24.578], [5.686, 9.734, 14.107], [2.023, 6.405, 22.622], [2.936, 6.472, 17.335], [9.906, 7.102, 19.028], [4.748, 6.406, 22.818], [0.612, 1.162, 23.111], [5.792, 1.164, 20.94], [8.414, 1.494, 20.499], [5.634, 4.467, 20.871], [0.205, 9.089, 19.464], [10.101, 2.661, 20.334], [9.679, 8.156, 24.631], [9.014, 9.339, 20.341], [0.614, 8.157, 23.106], [5.866, 8.155, 23.112], [3.278, 6.405, 24.207], [3.277, 2.908, 24.21], [4.427, 8.155, 24.635], [4.212, 4.143, 19.334], [3.279, 9.905, 24.209], [7.271, 2.906, 22.628], [7.234, 1.157, 24.581], [9.337, 7.497, 17.042], [8.612, 5.887, 20.836], [8.109, 3.938, 17.284], [4.668, 4.254, 15.573], [2.964, 0.903, 20.74], [3.015, 2.84, 19.884], [9.69, 1.126, 14.427], [1.306, 7.204, 12.987], [4.243, 7.486, 20.433], [0.318, 3.042, 14.163], [6.821, 7.144, 19.314], [7.285, 0.486, 14.408], [2.386, 6.22, 15.347], [0.409, 5.064, 13.858], [5.605, 7.838, 14.665], [4.107, 8.289, 17.682], [8.722, 10.634, 16.294], [3.651, 3.098, 12.708], [2.111, 9.975, 19.41], [5.817, 2.952, 18.689], [10.015, 3.789, 16.252], [7.633, 6.378, 17.464], [3.204, 0.857, 15.74], [6.401, 2.077, 11.317], [2.589, 8.857, 13.407]]}, "run_times": ["melt and quench of 2 cells with the learned potential PET-MAD, 64 runs (168 atoms): 2,908 to 5,626 s each on 4 vCPUs (AMD EPYC, Intel Xeon).", "r²SCAN relaxation, 120 runs (168 atoms): 112 to 866 s each on 16 vCPUs (AMD EPYC, Intel Xeon).", "HSE06 single point, 4 runs (168 atoms): 666 to 1,757 s each on 16 vCPUs (AMD EPYC, Intel Xeon)."]}